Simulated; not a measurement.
{"formula": "Lu2Ge2O7", "space_group": "P-1", "property": "electric field gradients and quadrupole couplings", "method": {"name": "r²SCAN", "program": "dft", "known_error": "In our tests on 74 crystals, 83 quadrupole couplings of various elements lay typically 10% from the measured ones, and within 25% four times in five, though small ones can be far off."}, "notes": ["The gradients are for atoms at rest. Vzz is the tensor's principal value of largest size. A coupling is the size of eQVzz/h, for the isotope's tabulated quadrupole moment Q (Stone, IAEA, INDC(NDS)-0833, 2021). A site's number counts its element's sites in the structure's order.", "Spin–orbit coupling is left out, which can move the gradients at and beside Lu. In our tests it moved some heavy elements' by next to nothing, and Bi's in Bi₂Se₃ by over half.", "The remaining notes are on the crystal's structure and ground state.", "The gap in r²SCAN is typically 20 to 30% too narrow, by our tests."], "caution": "Some of these results are doubtful; see the notes after them.", "values": {"sites": {"Lu1": {"Vzz_1e21_V_per_m2": -15.8, "asymmetry": 0.64, "isotope": "175Lu", "quadrupole_coupling_size_MHz": 1329, "highest_NQR_line_MHz": 273}, "Lu2": {"Vzz_1e21_V_per_m2": -29.6, "asymmetry": 0.51, "isotope": "175Lu", "quadrupole_coupling_size_MHz": 2497, "highest_NQR_line_MHz": 520}, "Lu3": {"Vzz_1e21_V_per_m2": 18.7, "asymmetry": 0.17, "isotope": "175Lu", "quadrupole_coupling_size_MHz": 1580, "highest_NQR_line_MHz": 338}, "Lu4": {"Vzz_1e21_V_per_m2": -26.8, "asymmetry": 0.26, "isotope": "175Lu", "quadrupole_coupling_size_MHz": 2260, "highest_NQR_line_MHz": 481}, "Ge1": {"Vzz_1e21_V_per_m2": -3.41, "asymmetry": 0.62, "isotope": "73Ge", "quadrupole_coupling_size_MHz": 16.2, "highest_NQR_line_MHz": 2.61}, "Ge2": {"Vzz_1e21_V_per_m2": 7.18, "asymmetry": 0.67, "isotope": "73Ge", "quadrupole_coupling_size_MHz": 34.0, "highest_NQR_line_MHz": 5.46}, "Ge3": {"Vzz_1e21_V_per_m2": 8.91, "asymmetry": 0.4, "isotope": "73Ge", "quadrupole_coupling_size_MHz": 42.2, "highest_NQR_line_MHz": 6.95}, "Ge4": {"Vzz_1e21_V_per_m2": 12.8, "asymmetry": 0.59, "isotope": "73Ge", "quadrupole_coupling_size_MHz": 60.7, "highest_NQR_line_MHz": 9.82}, "O1": {"Vzz_1e21_V_per_m2": 6.07, "asymmetry": 0.29, "Vzz_axis": "towards a neighbouring Ge", "isotope": "17O", "quadrupole_coupling_size_MHz": 3.76, "highest_NQR_line_MHz": 1.11}, "O2": {"Vzz_1e21_V_per_m2": 8.19, "asymmetry": 0.41, "Vzz_axis": "towards a neighbouring Ge", "isotope": "17O", "quadrupole_coupling_size_MHz": 5.07, "highest_NQR_line_MHz": 1.48}, "O3": {"Vzz_1e21_V_per_m2": 7.71, "asymmetry": 0.13, "Vzz_axis": "towards a neighbouring Ge", "isotope": "17O", "quadrupole_coupling_size_MHz": 4.77, "highest_NQR_line_MHz": 1.43}, "O4": {"Vzz_1e21_V_per_m2": 9.6, "asymmetry": 0.36, "Vzz_axis": "towards a neighbouring Ge", "isotope": "17O", "quadrupole_coupling_size_MHz": 5.94, "highest_NQR_line_MHz": 1.74}, "O5": {"Vzz_1e21_V_per_m2": 8.69, "asymmetry": 0.44, "Vzz_axis": "towards a neighbouring Ge", "isotope": "17O", "quadrupole_coupling_size_MHz": 5.38, "highest_NQR_line_MHz": 1.56}, "O6": {"Vzz_1e21_V_per_m2": 8.09, "asymmetry": 0.08, "Vzz_axis": "towards a neighbouring Ge", "isotope": "17O", "quadrupole_coupling_size_MHz": 5.01, "highest_NQR_line_MHz": 1.5}, "O7": {"Vzz_1e21_V_per_m2": 7.33, "asymmetry": 0.37, "Vzz_axis": "towards a neighbouring Ge", "isotope": "17O", "quadrupole_coupling_size_MHz": 4.54, "highest_NQR_line_MHz": 1.33}, "O8": {"Vzz_1e21_V_per_m2": 10.4, "asymmetry": 0.43, "Vzz_axis": "towards a neighbouring Ge", "isotope": "17O", "quadrupole_coupling_size_MHz": 6.44, "highest_NQR_line_MHz": 1.87}, "O9": {"Vzz_1e21_V_per_m2": 9.82, "asymmetry": 0.63, "Vzz_axis": "at 18° to its shortest bond (to Ge)", "isotope": "17O", "quadrupole_coupling_size_MHz": 6.08, "highest_NQR_line_MHz": 1.71}, "O10": {"Vzz_1e21_V_per_m2": 10.1, "asymmetry": 0.26, "Vzz_axis": "towards a neighbouring Ge", "isotope": "17O", "quadrupole_coupling_size_MHz": 6.27, "highest_NQR_line_MHz": 1.85}, "O11": {"Vzz_1e21_V_per_m2": 9.62, "asymmetry": 0.51, "Vzz_axis": "towards a neighbouring Ge", "isotope": "17O", "quadrupole_coupling_size_MHz": 5.96, "highest_NQR_line_MHz": 1.71}, "O12": {"Vzz_1e21_V_per_m2": -6.58, "asymmetry": 1.0, "isotope": "17O", "quadrupole_coupling_size_MHz": 4.07, "highest_NQR_line_MHz": 1.08}, "O13": {"Vzz_1e21_V_per_m2": 9.21, "asymmetry": 0.27, "Vzz_axis": "towards a neighbouring Ge", "isotope": "17O", "quadrupole_coupling_size_MHz": 5.7, "highest_NQR_line_MHz": 1.69}, "O14": {"Vzz_1e21_V_per_m2": -7.36, "asymmetry": 0.93, "Vzz_axis": "at 87° to its shortest bond (to Ge)", "isotope": "17O", "quadrupole_coupling_size_MHz": 4.56, "highest_NQR_line_MHz": 1.22}}}, "structure": {"cell": {"a": 6.777, "b": 6.727, "c": 11.881, "alpha": 94.25, "beta": 95.23, "gamma": 93.21}, "sites": [["Lu", "2i", 0.0313, 0.3315, 0.116], ["Lu", "2i", 0.0834, 0.0819, 0.3701], ["Lu", "2i", 0.311, 0.8262, 0.1277], ["Lu", "2i", 0.3604, 0.2603, 0.6264], ["Ge", "2i", 0.1548, 0.6132, 0.3892], ["Ge", "2i", 0.1717, 0.1495, 0.8888], ["Ge", "2i", 0.4177, 0.7628, 0.6249], ["Ge", "2i", 0.491, 0.6721, 0.85], ["O", "2i", 0.0028, 0.3382, 0.9144], ["O", "2i", -0.0006, 0.0266, 0.1905], ["O", "2i", 0.0323, 0.2278, 0.5727], ["O", "2i", 0.0715, 0.3922, 0.3088], ["O", "2i", 0.2416, 0.94, 0.618], ["O", "2i", 0.2321, 0.0958, 0.0286], ["O", "2i", 0.3014, 0.7791, 0.3173], ["O", "2i", 0.3026, 0.7272, 0.9341], ["O", "2i", 0.3041, 0.5646, 0.511], ["O", "2i", 0.3243, 0.4838, 0.1146], ["O", "2i", 0.3715, 0.2186, 0.8181], ["O", "2i", 0.3724, 0.5606, 0.715], ["O", "2i", 0.3794, 0.1725, 0.4492], ["O", "2i", 0.4267, 0.1287, 0.2302]], "relaxed_in": "r²SCAN", "starting_structure": "a calculated one from the Open Quantum Materials Database"}, "ground_state": {"method": "r²SCAN", "program": "dft", "energy_above_hull_meV_per_atom": 52, "magnetic_order": "none"}, "notes_on_the_results": {"notes": ["By Löwdin's projections, O10's p orbital along the axis of Vzz holds 1.52 electrons, and the two across it 1.76 each on average; O8's p orbital along the axis of Vzz holds 1.52 electrons, and the two across it 1.77 each on average; O9's p orbital along the axis of Vzz holds 1.52 electrons, and the two across it 1.77 each on average. These counts move charge from anions to cations, so they compare only between sites with like neighbours, and to about 0.03 electron. In our tests such counts followed large changes of a gradient, but not always those of about 10%.", "Where the asymmetry is near 1, Vzz's sign and axis say little.", "The remaining notes are on the crystal's structure and ground state.", "The crystal lies 52 meV per atom above another structure of this formula, one built by analogy with a form of Ho₂Ge₂O₇, in space group Fd-3m.", "Another structure of this formula, a measured one (COD 1563634) in space group P4_12_12, lies 34 meV per atom below the crystal."]}, "run_times": {"this_property": ["r²SCAN single point with electric field gradients (44 atoms, 90 k-points): 57 s on 16 vCPUs (AMD EPYC).", "r²SCAN single point (44 atoms, 90 k-points): 71 s on 16 vCPUs (AMD EPYC).", "Together these used 34 vCPU-minutes."]}}